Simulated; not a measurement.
{"formula": "Na4PrPu3S8", "space_group": "R-3m", "property": "effective masses", "method": {"name": "r²SCAN without spin–orbit coupling or phonons, as the bare bands' conductivity masses, averaged over each edge's carriers at 300 K", "program": "Our DFT code and BoltzTraP2 26.3.1"}, "notes": ["A carrier's mass is the harmonic mean over directions.", "The distance to the next band is the least at one k-point, among the states within 0.1 eV of the edge.", "A density-of-states mass is that of one band with both spins which would hold as many carriers.", "Real 4f levels, which are left out, can lie within the gap, and then take the place of a band edge.", "Spin–orbit coupling splits a degenerate valence top, and can make the holes' density-of-states mass lighter.", "The moments are held in their order, which a real crystal may have lost at 300 K. Another order, even of nearly the same energy, can halve or double a heavy mass.", "Values are capped at 50 mₑ. A heavier mass is only rough, and the interpolation's noise can make it far too light.", "The calculated cell is nearly 4 copies of a smaller one. That folds the bands, so the next band can be the same one, brought from another wavevector.", "In reality an actinide's 5f bands are much changed by spin–orbit coupling and by correlation, which are left out, so the figures for any edge that is made of them are only a rough guide.", "The remaining notes are on the crystal's structure and ground state.", "Pr is calculated as trivalent, with its 4f electrons held in the core, so their moment and levels are left out. Its PAW file is pslibrary's, regenerated with an added f projector that was set by agreement with VASP.", "A partly filled 5f shell has several states in r²SCAN, and a calculation can end in one that is up to 0.1 eV per atom above the lowest, with another gap and another ranking of the magnetic orders.", "r²SCAN puts the filled 5f levels of plutonium too high and the empty ones too low, so the real gap may be much wider than r²SCAN's.", "With spin–orbit coupling a gap in r²SCAN is usually too narrow, so it needn't be nearer the real one than the gap without.", "The ground state's values with spin–orbit coupling are our DFT code's without it, plus the changes that VASP finds in r²SCAN, since our DFT code can't add it with our PAW files that hold 4f electrons in the core.", "r²SCAN can choose the wrong magnetic order, or give one to a crystal that really has none."], "caution": "Some of these results are doubtful; see the notes after them.", "values": {"electron_mass_mₑ": 8.4, "electron_masses_by_direction_mₑ": {"in the ab plane": 5.9, "along c": "over 50"}, "electron_density_of_states_mass_mₑ": 15, "effective_density_of_conduction_states_at_300_K_per_cm3": 1.5e+21, "distance_to_the_next_conduction_band_of_its_spin_eV": 0.0, "distance_to_the_conduction_bottom_of_the_other_spin_eV": 0.78, "hole_mass_mₑ": 45, "hole_masses_by_direction_mₑ": {"in the ab plane": 31, "along c": "over 50"}, "hole_density_of_states_mass_mₑ": 17, "effective_density_of_valence_states_at_300_K_per_cm3": 1.7e+21, "distance_to_the_next_valence_band_of_its_spin_eV": 0.0, "distance_to_the_valence_top_of_the_other_spin_eV": 1.69}, "structure": {"cell": {"a": 8.21, "c": 19.831}, "sites": [["Na", "3a", 0, 0, 0], ["Na", "9e", 0.5, 0, 0], ["Pr", "3b", 0, 0, 0.5], ["Pu", "9d", 0.5, 0, 0.5], ["S", "6c", 0, 0, 0.2435], ["S", "18h", 0.164, 0.836, 0.0889]], "relaxed_in": "r²SCAN", "starting_structure": "a calculated one from the Alexandria database"}, "ground_state": {"method": "r²SCAN", "program": "our DFT code", "energy_above_hull_meV_per_atom": 0, "magnetic_order_without_4f_moments": "ferromagnetic", "kind_of_order_is_decided_in_this_method": false}, "notes_on_the_results": {"notes": ["Electrons: 5.89 mₑ in the ab plane and 53 along c, with a harmonic mean of 8.37. Their density-of-states mass, that of one band with both spins which would hold as many carriers as all their valleys do, is 15.1 mₑ. At the edge's own wavevector, the next band of its spin lies 0.02 eV higher. Among the states within 0.1 eV of the edge, that vertical distance falls to zero. The other spin's edge lies about 0.78 eV higher.", "Holes: 30.8 mₑ in the ab plane and 440 along c, with a harmonic mean of 44.7. Their density-of-states mass, that of one band with both spins which would hold as many carriers as all their valleys do, is 16.6 mₑ. Two bands of one spin meet at the edge, to within 5 meV. The other spin's edge lies about 1.69 eV lower.", "The gap of these bands, 0.82 eV, is well under HSE06's, 2.31, so their edges may be other states than the real ones, or have other shapes.", "The remaining notes are on the crystal's structure and ground state.", "The ground state's moments on plutonium are the spins alone, without the orbital moments that spin–orbit coupling brings. The real moments on plutonium, and their order, may be quite different, or they may vanish.", "The magnetic order is undecided, since the lowest states are too close to rank with confidence.", "The ground state's band edges weren't searched for again with spin–orbit coupling, so its gap with that may be too wide."], "on_the_method": {"known_error": "We have no test on magnets or on bands as narrow as its electrons' and holes', whose masses depend strongly on the functional, and whose real carriers often hop as small polarons."}}, "run_times": {"this_property": ["Our DFT code, r²SCAN single point with band energies, 6 runs (16 atoms, 128 k-points, spin-polarised): from 18 s (bands at 1 k-point) to 2.6 min (bands at 261 k-points) on 16 vCPUs, summing to 8.8 min.", "BoltzTraP2, band interpolation and Boltzmann transport (16 atoms, 17 bands, 377 irreducible k-points): 6 s on 4 vCPUs (AMD EPYC).", "Together these used 2.3 vCPU-hours."]}}